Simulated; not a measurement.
{"formula": "AlNbBr8", "space_group": "Cmcm", "property": "relaxed structure and formation energy", "method": {"name": "r²SCAN+rVV10", "program": "dft", "known_error": "On crystals of molecules or chains in our tests, it missed measured formation enthalpies by 0.07 eV per atom and volumes by 3% on average. Its competing phases and elements may have used any of our builds. Put on one zero, their energies agreed within 0.13 meV per atom in nine of ten, but about one magnetic run in fifty ended in another state."}, "notes": ["A learned potential took the relaxation's first steps, and DFT finished it. No distortion of lower symmetry was looked for, except any that an order of spins or orbitals brings, so the crystal may be unstable against one.", "The hull is built from a list of measured and predicted phases of these elements, in the same method. Most of those were relaxed by a learned potential and then loosely by DFT, which in a few left the potential's cell as it was.", "In our tests the cohesive energies of 22 transition metals missed by 0.4 eV per atom on average, and a compound carries its elements' errors in proportion.", "The cohesive energy is relative to free atoms, and not to free molecules.", "A label such as Br1 counts that element's sites, in the structure's order.", "Our list of phases has no other structure of this formula, so none was compared."], "caution": "Some of these results are doubtful; see the notes after them.", "structure": {"cell": {"a": 8.193, "b": 17.986, "c": 8.574}, "sites": [["Al", "4c", 0, 0.1859, 0.25], ["Nb", "4c", 0, 0.3922, 0.25], ["Br", "8f", 0, 0.1166, 0.0294], ["Br", "8f", 0, 0.3695, 0.5336], ["Br", "8g", 0.2203, 0.2709, 0.25], ["Br", "8g", 0.226, 0.4765, 0.25]], "relaxed_in": "r²SCAN+rVV10", "before_relaxation": {"source": "a calculated one from the Materials Project", "space_group": "Cmcm", "cell": {"a": 8.621, "b": 18.25, "c": 8.781}, "sites": [["Al", "4c", 0, 0.1855, 0.25], ["Nb", "4c", 0, 0.3905, 0.25], ["Br", "8f", 0, 0.1179, 0.0339], ["Br", "8f", 0, 0.3687, 0.5285], ["Br", "8g", 0.2089, 0.2697, 0.25], ["Br", "8g", 0.2164, 0.4737, 0.25]]}}, "values": {"formation_energy_eV_per_atom": -1.101, "energy_above_hull_meV_per_atom": 2, "cohesive_energy_eV_per_atom": 3.34, "band_gap_eV": 1.72, "gap_is_direct": false, "least_direct_gap_eV": 1.76, "density_g_per_cm3": 3.99, "volume_Å3_per_atom": 31.59, "magnetic_order": "none", "dimensions_of_bonding": 0, "is_polar": false, "nearest_neighbours_Å": {"Al–Br": 2.26, "Nb–Br": 2.39}, "neighbours": {"Al": "4 Br (2 at 2.26 and 2 at 2.36 Å) [AlBr₄ tetrahedron, angles 100 to 113°]", "Nb": "6 Br (2 at 2.39, 2 at 2.47 and 2 at 2.83 Å) [NbBr₆ octahedron, uneven bonds, angles 79 to 101°]", "Br1": "1 Al at 2.26 Å", "Br2": "1 Nb at 2.47 Å", "Br3": "1 Al at 2.36 Å and 1 Nb at 2.83 Å (Al–Br–Nb 91°)", "Br4": "1 Nb at 2.39 Å"}, "shortest_distances_of_other_pairs_Å": {"Al–Nb": 3.71}, "lowest_mixture_of_other_formulas": [{"formula": "NbBr5", "space_group": "Pnma", "share_of_atoms": 0.6, "formation_energy_eV_per_atom": -1.008, "structure_is_from": "the Materials Project"}, {"formula": "AlBr3", "space_group": "C2/m", "share_of_atoms": 0.4, "formation_energy_eV_per_atom": -1.246, "structure_is_by_analogy": true}], "energy_above_that_mixture_meV_per_atom": 2}, "notes_on_the_results": {"notes": ["Through its 4 Br, Al shares an edge with 1 Nb. Through its 6 Br, Nb shares an edge with 1 Al.", "The strongest bonds, judged by their lengths, form separate AlNbBr₈ groups, and the shortest contact between those is Br–Br at 3.69 Å.", "The formation energy is relative to fcc Al, bcc Nb and solid Br₂.", "The AlBr₃ in the mixture lies 26 meV per atom below a measured form, which is in space group P2_1/c (COD 1557154).", "No moments survive from a start with parallel spins.", "The band gap is indirect, from Γ to a point near k = (0, 0, 0.36). At their nearest, the two edges' k-points lie 0.26 Å⁻¹ apart. The least direct gap lies at Γ. Here k is in the reciprocal axes of the conventional cell.", "In our tests on crystals of molecules, so narrow a gap in r²SCAN+rVV10 was typically 25 to 40% narrower than HSE06's."]}, "run_times": {"relaxation_and_ground_state": ["r²SCAN+rVV10 single point (20 atoms, 3×3×3 k-mesh, spin-polarised): 18 s on 4 vCPUs (Intel Xeon 6975P-C).", "r²SCAN+rVV10 relaxation (20 atoms, 3×3×3 k-mesh, 8 steps): 31 s on 4 vCPUs (Intel Xeon 6975P-C).", "r²SCAN+rVV10 relaxation (20 atoms, 90 k-points, 2 steps): 3 s on one H100 GPU.", "r²SCAN+rVV10 single point with band energies, 2 runs (20 atoms, 3×3×3 k-mesh): 18 s (bands at 11 k-points) and 49 s (bands at 47 k-points) on 4 vCPUs (Intel Xeon 6975P-C).", "Together these used 7.7 vCPU-minutes and 3 s of an H100."]}}